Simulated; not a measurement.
{"formula": "CsLuCdTe3", "space_group": "Cmcm", "property": "refractive index and optical absorption", "method": {"name": "r²SCAN+rVV10 by independent particles, moved to HSE06's gap, without excitons, local fields, phonons or spin–orbit coupling", "program": "dft", "known_error": "In our tests on 54 crystals with direct gaps over 1.2 eV, it missed the refractive index measured below the gap by 3% on average, while Abbe numbers were about a quarter too high, and absorption near the edge was often only half the measured."}, "notes": ["If p, d or f levels of Te form a band edge, spin–orbit coupling mixes them, which can brighten a weak or forbidden transition, though not one that parity forbids, and can shrink the spread between polarisations.", "The onsets share the error of HSE06's gap. In our tests on 150 semiconductors to which it gave 1 to 4 eV, HSE06 missed the measured gap by 0.3 eV on average, and was up to about 1 eV too narrow in ionic ones.", "The remaining notes are on the crystal's structure and ground state.", "The gap in r²SCAN+rVV10 is typically 20 to 30% too narrow, by our tests.", "With spin–orbit coupling a gap in r²SCAN+rVV10 is usually too narrow, so it needn't be nearer the real one than the gap without."], "caution": "Some of these results are doubtful; see the notes after them.", "structure": {"cell": {"a": 4.438, "b": 16.738, "c": 11.662}, "sites": [["Cs", "4c", 0, 0.2507, 0.25], ["Lu", "4a", 0, 0, 0], ["Cd", "4c", 0, 0.5422, 0.25], ["Te", "4c", 0, 0.9365, 0.25], ["Te", "8f", 0, 0.3771, 0.5419]], "relaxed_in": "r²SCAN+rVV10", "starting_structure": "a measured one from the Crystallography Open Database"}, "values": {"refractive_index_at_long_wavelengths": 2.53, "electronic_permittivity": 6.43, "refractive_index_at_589_nm": 2.78, "refractive_index_at_589_nm_by_polarisation": {"along a": 2.85, "along b": 2.61, "along c": 2.87}, "birefringence_at_long_wavelengths": 0.179, "birefringence_at_589_nm": 0.26, "abbe_number": null, "onset_of_direct_absorption_at_1_per_μm_eV": 2.49, "onset_above_band_gap_eV": 0.3, "onset_of_direct_absorption_at_10_per_μm_eV": 3.15, "direct_absorption_at_589_nm_per_μm": 0, "efficiency_of_an_ideal_solar_cell_0.5_μm_thick_by_direct_absorption_percent": 12.0}, "ground_state": {"method": "r²SCAN+rVV10", "program": "dft", "energy_above_hull_meV_per_atom": 0, "magnetic_order": "none"}, "notes_on_the_results": {"notes": ["Every transition is moved up by 0.39 eV, which makes the least direct gap 2.26 eV, as in HSE06. The band gap in HSE06 is 2.19 eV, and without phonons nothing is absorbed between the two.", "The transition across r²SCAN+rVV10's least direct gap, at Γ, is weak: its Kane energy 2|p|²/m is 0.03 eV, as a mean over polarisations (0.08 along a, 0.00 along b and 0.00 along c). The first transition at that point whose mean Kane energy is 1 eV or more lies 0.59 eV higher.", "Some polarisation reaches 1 per μm at 2.32 eV, and at 2.93 eV all of them do, a spread of 0.62 eV. By axis, it is first reached at 2.32 eV along a, 2.64 eV along b and 2.93 eV along c.", "Up to 9 eV, the mean ε₂, smoothed, has peaks of 11 at 4.0 eV and 10 at 4.6 eV.", "The mean index rises by 0.2448 from 656 to 486 nm, for an Abbe number of 7.3, which doesn't count, since the crystal absorbs at or near those wavelengths.", "Sunlight (AM1.5G) offers 10.9 mA/cm² above the band gap of 2.19 eV, of which a film 500 nm thick on a mirror, with no reflection at its front, absorbs 6.9 by direct transitions. With only the radiative loss of a perfect absorber with that gap, a film's efficiency would be 12.0%.", "Spin–orbit coupling, which is left out, narrows the least direct gap by 0.28 eV, and may move the onsets by as much. The absorption at 589 nm could then be much stronger."]}, "run_times": {"this_property": ["HSE06 single point with band energies (12 atoms, 24 k-points, bands at 3 k-points): 44 s on 16 vCPUs (Intel Xeon).", "r²SCAN+rVV10 single point with independent-particle optics, 2 runs (12 atoms, 40 k-points): 52 s (1 k-point for the optics, 35 empty bands) and 11 min (84 empty bands) on 4 vCPUs (AMD EPYC).", "Together these used 61 vCPU-minutes."]}}